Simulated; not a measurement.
{"formula": "NaSr2AmTi4O12", "space_group": "P-42m", "property": "Bader charges", "method": {"name": "r²SCAN, with Bader's analysis of the density", "program": "our DFT code", "known_error": "In our tests on over 100 crystals, our DFT code's and VASP's mean charges of an element differed by 0.01 e in the median, and by about 0.3 e at most, in perchlorates, where our DFT code's match a calculation with all the electrons."}, "notes": ["Sites are numbered by element in the order of the structure's list, and are given only where an element's atoms differ by 0.05 e or more.", "A Bader charge is not an oxidation state: in a salt it's usually smaller, and in an alloy it also counts how the atoms share the space.", "Our own script averages the atoms' charges, and gives any maximum of the density on a bond between two like atoms of a non-metal or metalloid to those atoms.", "The remaining notes are on the crystal's structure and ground state.", "A partly filled 5f shell has several states in r²SCAN, and a calculation can end in one that is up to 0.1 eV per atom above the lowest, with another gap and another ranking of the magnetic orders. In our tests against measurement, r²SCAN bound trivalent americium too weakly, by about 0.8 eV for each Am atom, and tetravalent by 0.4. So it can make americium divalent where it really isn't.", "The ground state's moments on americium are the spins alone, without the orbital moments that spin–orbit coupling brings. In trivalent americium, the usual kind, the orbital moment cancels the spin, so americium may really have no moment.", "r²SCAN puts the filled 5f levels of americium too high and the empty ones too low, so the real gap may be much wider than r²SCAN's, as it was by 1.5 to 2 eV in our tests of three dioxides.", "r²SCAN can choose the wrong magnetic order, or give one to a crystal that really has none."], "caution": "The crystal's structure or ground state is in some doubt; see the notes after the results.", "values": {"mean_charges_e": {"Na": 0.9, "Sr": 1.62, "Am": 2.13, "Ti": 2.34, "O": -1.3}, "charges_of_unlike_sites_e": {"O1": -1.28, "O2": -1.34, "O3": -1.29, "O4": -1.3}, "mean_basin_volumes_Å3": {"Na": 8.3, "Sr": 15.2, "Am": 16.9, "Ti": 6.7, "O": 12.5}}, "structure": {"cell": {"a": 5.447, "c": 7.842}, "sites": [["Na", "1a", 0, 0, 0], ["Sr", "1b", 0.5, 0.5, 0.5], ["Sr", "1c", 0, 0, 0.5], ["Am", "1d", 0.5, 0.5, 0], ["Ti", "4m", 0, 0.5, 0.2465], ["O", "2e", 0.5, 0, 0], ["O", "2f", 0.5, 0, 0.5], ["O", "4n", 0.216, 0.216, 0.2491], ["O", "4n", 0.2953, 0.2953, 0.759]], "relaxed_in": "r²SCAN", "starting_structure": "a guess, made by putting other elements into another crystal's structure, with its cell estimated from like compounds, by learned potentials and a fit to DFT's volumes"}, "ground_state": {"method": "r²SCAN", "program": "our DFT code", "energy_above_hull_meV_per_atom": null, "magnetic_order": "ferromagnetic", "kind_of_order_is_decided_in_this_method": false}, "notes_on_the_results": {"notes": ["The remaining notes are on the crystal's structure and ground state.", "The magnetic order is undecided, since the lowest states are too close to rank with confidence.", "An order of the f orbitals strains the crystal by up to 0.3% and shifts atoms by up to 0.04 Å, which is averaged out in the structure that is given.", "The f electrons can settle in several states here, and a plain start needn't reach the lowest. So after a first relaxation and search of the magnetic orders, our DFT code searched for it, on coarse settings and with no symmetry imposed. The r²SCAN structure and order were then found again, starting from that search's orbitals, which may have less symmetry than the structure that is given. A lower state may still exist, as in a larger cell. The crystal isn't compared with competing phases, since their orbitals weren't searched in that way. The ground state wasn't run with spin–orbit coupling, since such a run can't be started from chosen orbitals here."]}, "run_times": {"this_property": ["Our DFT code, r²SCAN single point with Bader charges (20 atoms, 192 k-points, spin-polarised): 2.4 min on 4 vCPUs (Intel Xeon)."]}}